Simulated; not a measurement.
{"formula": "Y4O4Te3", "space_group": "Amm2", "property": "spin–orbit splittings at the band edges", "method": {"name": "r²SCAN with spin–orbit coupling", "program": "dft", "known_error": "In our tests on 11 semiconductors with no atom heavier than tellurium, r²SCAN's split-off energies were typically 5% under the measured ones (in Carrier and Wei, arXiv:cond-mat/0403409), while its gaps are usually too narrow, and its spin splittings have had only one test against measurement (Sakano et al., arXiv:1205.3005)."}, "notes": ["The bands, and so the gap, were made self-consistent with spin–orbit coupling, with no atom moved.", "Coordinates of k are in the reciprocal axes of the conventional cell."], "structure": {"cell": {"a": 8.764, "b": 3.943, "c": 12.937}, "sites": [["Y", "2a", 0, 0, 0], ["Y", "2b", 0.5, 0, 0.0174], ["Y", "4c", 0.2391, 0, 0.6583], ["O", "2a", 0, 0, 0.5751], ["O", "2b", 0.5, 0, 0.6037], ["O", "4c", 0.245, 0, 0.0743], ["Te", "2a", 0, 0, 0.2959], ["Te", "4c", 0.3409, 0, 0.3462]], "relaxed_in": "r²SCAN", "starting_structure": "a calculated one from the Alexandria database"}, "values": {"r²SCAN_gap_without_the_coupling_eV": 0.75, "r²SCAN_gap_with_the_coupling_eV": 0.75, "valence_top_at": "near k = (0.48, 0, 0)", "conduction_bottom_at": "zone-boundary point k = (0.5, 0, 1)", "valence_spin_splitting_meV": 4, "valence_spin_splitting_coefficient_α_eV_Å": 0.13, "conduction_spin_splitting_meV": 0, "conduction_spin_splitting_coefficient_α_eV_Å": 0.1}, "ground_state": {"method": "r²SCAN", "program": "dft", "energy_above_hull_meV_per_atom": 105, "magnetic_order": "none"}, "notes_on_the_results": {"notes": ["Without the coupling, neither edge is a threefold level that lies clear of the other bands, so no split-off energy is given.", "Spins at the valence edge: the band's two branches lie 3.6 meV apart. The edge lies 0.015 Å⁻¹ from the zone-boundary point k = (0.5, 0, 0), where time reversal makes them meet, and under 1 meV higher than the band there. Near that point they part by 2αk, with a linear coefficient α of 0.13 eV Å along [1 0 0] and next to nothing across it. The spins keep mostly to one axis, along [0 1 0]. Their component along it makes up 100% of their squared length, with each direction of k weighted by its splitting squared. Rashba's pattern makes up 46% of the spins' squared length, with the same weights.", "Spins at the conduction edge: the band's two branches lie within 1 meV of each other. Near the zone-boundary point k = (0.5, 0, 1) they part by 2αk, with a linear coefficient α of 0.10 eV Å along [1 0 0] and next to nothing across it. The spins keep mostly to one axis, along [0 1 0]. Their component along it makes up 99% of their squared length, with each direction of k weighted by its splitting squared. Rashba's pattern makes up 41% of the spins' squared length, with the same weights.", "The remaining notes are on the crystal's structure and ground state.", "At its size, the gap in r²SCAN is typically 20 to 40% too narrow, by our tests, and can be under half the real one."]}, "run_times": {"this_property": ["r²SCAN+SOC single point with band energies (11 atoms, 81 k-points, with a search for the band edges over many further k-points): 41 s on 16 vCPUs (AMD EPYC)."]}}